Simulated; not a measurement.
{"formula": "Fe2I5Br", "space_group": "P1", "property": "effective masses", "method": {"name": "r²SCAN+U+rVV10 without spin–orbit coupling or phonons, as the bare bands' conductivity masses, averaged over each edge's carriers at 300 K", "program": "The DFT code and BoltzTraP2 26.3.1"}, "notes": ["A carrier's mass is the harmonic mean over directions.", "The distance to the next band is the least at one k-point, among the states within 0.1 eV of the edge.", "Spin–orbit coupling on its heavy atoms can change the masses markedly.", "The moments are held in their order, which a real crystal may have lost at 300 K. Another order, even of nearly the same energy, can halve or double a heavy mass.", "Values are capped at 50 mₑ. A heavier mass is only rough, and the interpolation's noise can make it far too light.", "These masses can depend strongly on the U, and with the same U two codes differed by a quarter in one of our tests. Real carriers in such a crystal may hop as small polarons, which are left out.", "The remaining notes are on the crystal's structure and ground state.", "In our tests on five chlorides and bromides, the gap in r²SCAN with a U was up to 1.5 eV too narrow.", "With spin–orbit coupling a gap in r²SCAN+U+rVV10 is usually too narrow, so it needn't be nearer the real one than the gap without.", "r²SCAN+U+rVV10 can choose the wrong magnetic order, or give one to a crystal that really has none."], "caution": "Some of these results are doubtful; see the notes after them.", "structure": {"cell": {"a": 7.192, "b": 7.214, "c": 7.249, "alpha": 100.56, "beta": 100.34, "gamma": 119.51}, "sites": [["Fe", "1a", 0, 0, 0], ["Fe", "1a", 0.4941, 0.5028, 0.5027], ["I", "1a", 0.0535, 0.7186, 0.1126], ["I", "1a", 0.3879, 0.3923, 0.1117], ["I", "1a", 0.5507, 0.2223, 0.6132], ["I", "1a", 0.7188, 0.0542, 0.1149], ["I", "1a", 0.8889, 0.8882, 0.6097], ["Br", "1a", 0.235, 0.5538, 0.609]], "relaxed_in": "r²SCAN+U+rVV10 (U = 2.5 eV on Fe)", "starting_structure": "a calculated one from the Alexandria database"}, "values": {"electron_mass_mₑ": 4.6, "electron_masses_by_direction_mₑ": {"along [111]": 1.6, "at 18° from [01−1]": "over 50", "at 17° from a": "over 50"}, "electron_density_of_states_mass_mₑ": 7.7, "effective_density_of_conduction_states_at_300_K_per_cm3": 5.4e+20, "distance_to_the_next_conduction_band_of_its_spin_eV": 0.12, "hole_mass_mₑ": 2.1, "hole_masses_by_direction_mₑ": {"at 4° from [111]": 0.83, "at 14° from a": 5.8, "at 19° from [01−1]": 12}, "hole_density_of_states_mass_mₑ": 3.1, "effective_density_of_valence_states_at_300_K_per_cm3": 1.4e+20, "distance_to_the_next_valence_band_of_its_spin_eV": 0.02}, "ground_state": {"method": "r²SCAN+U+rVV10", "program": "dft", "energy_above_hull_meV_per_atom": 131, "magnetic_order": "antiferromagnetic"}, "notes_on_the_results": {"notes": ["Electrons: 1.61 mₑ along [111], 63 at 18° from [01−1] and 99 at 17° from a, with a harmonic mean of 4.64. Their density-of-states mass, with all bands and valleys, is 7.73 mₑ. At the edge's own wavevector, the next band of its spin lies 0.12 eV higher. Among the states within 0.1 eV of the edge, that vertical distance is no smaller.", "The gap of these bands, 1.08 eV, is well under HSE06's, 1.90, but HSE06 can overstate the gaps of such compounds, so either may be the nearer.", "The magnetic cell is twice as large as the crystal's primitive cell. That folds the bands, so the next band can be the same one, brought from another wavevector."], "on_the_method": {"known_error": "We have no test on magnets or on bands as narrow as its electrons', whose masses depend strongly on the functional and the U, and whose real carriers often hop as small polarons."}}, "run_times": {"this_property": ["r²SCAN+U+rVV10 single point with band energies, 5 runs (16 atoms, 72 k-points, spin-polarised): from 1.9 min to 7.0 min (both of those: bands at 320 k-points) on 16 vCPUs, summing to 23 min.", "BoltzTraP2, band interpolation and Boltzmann transport (16 atoms, 24 bands, 564 irreducible k-points): 8 s on 4 vCPUs (AMD EPYC).", "Together these used 6.2 vCPU-hours."]}}